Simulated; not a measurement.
{"formula": "SnGe4Te4Se", "space_group": "R3m", "property": "surface energy and band edges", "of": {"face": "(1 0 -1 10)", "terminations": ["Sn, with Ge4Te4Se at 0.20 Å beneath it as cut", "Ge4Te4Se, with Sn at 0.20 Å beneath it as cut"]}, "method": {"name": "r²SCAN+rVV10 on a slab", "program": "dft"}, "notes": ["The cut breaks 7.7 Ge–Te (2.82 to 3.22 Å), 1.1 Ge–Se (3.14 Å) and 1.1 Sn–Se (2.81 Å) bonds per nm², besides 1.1 Sn–Te (3.37 Å) contacts, for the two new faces together.", "The slab's two sides differ, so its energy and stress are their means, and any pair of numbers is in the order of the terminations.", "The slab is bare and stoichiometric. A learned potential (PET-OMat) chose its cut.", "The values leave out spin–orbit coupling.", "The remaining notes are on the crystal's structure and ground state.", "Without spin–orbit coupling, a narrow gap in r²SCAN+rVV10 of a compound of Sb, Te, Hg or Tl can be too wide as well as too narrow."], "caution": "Some of these results are doubtful; see the notes after them.", "values": {"mean_surface_energy_J_per_m2": null, "ionisation_energy_eV": null, "electron_affinity_eV": null}, "structure": {"cell": {"a": 4.179, "c": 54.037}, "sites": [["Sn", "3a", 0, 0, 0], ["Ge", "3a", 0, 0, 0.1965], ["Ge", "3a", 0, 0, 0.3971], ["Ge", "3a", 0, 0, 0.5959], ["Ge", "3a", 0, 0, 0.7969], ["Te", "3a", 0, 0, 0.0909], ["Te", "3a", 0, 0, 0.2897], ["Te", "3a", 0, 0, 0.4907], ["Te", "3a", 0, 0, 0.8902], ["Se", "3a", 0, 0, 0.6934]], "relaxed_in": "r²SCAN+rVV10", "starting_structure": "a calculated one from the Materials Project", "slab": {"atoms": 60, "thickness_A": 18.0, "surface_cell": {"a": 4.18, "b": 21.68, "gamma": 90.0}}}, "ground_state": {"method": "r²SCAN+rVV10", "program": "dft", "energy_above_hull_meV_per_atom": 33, "magnetic_order": "none"}, "notes_on_the_results": {"notes": ["As cut, the slab seems to have an electric field inside, from a polar cut or from charge that passes between its sides, and it wasn't relaxed. Another termination of this face needn't have one. Such a field tilts a slab's levels, and makes its energy depend on its thickness. So its figures are unreliable, and none is given as a value."], "on_the_method": {"known_error": "None applies, since it gives no value."}}, "run_times": {"this_property": ["The learned potential PET-OMat, first guess at the structure, which DFT may not use (10 atoms): 11 s on 4 vCPUs (AMD EPYC).", "The learned potential PET-OMat, screening and relaxations of candidate slabs, 6 runs (at most 128 atoms): from 24 s (1 face) to 3.1 min (14 faces) on 16 vCPUs, summing to 8.5 min.", "r²SCAN+rVV10 single point, 32 runs: from 12 s (20 atoms, 49 k-points, cell with vacuum) to 9.4 min (120 atoms, 21 k-points, cell with vacuum) on 16 vCPUs, summing to 61 min.", "r²SCAN+rVV10 single point, 6 runs: from 11 s (10 atoms, 98 k-points) to 44 s (10 atoms, 140 k-points) on 4 vCPUs (AMD EPYC), summing to 2.6 min.", "r²SCAN+rVV10 single point with band energies, 2 runs (10 atoms, bands at 1 k-point): 5 s (64 k-points) and 6 s (100 k-points) on 4 vCPUs (AMD EPYC).", "HSE06 single point with band energies (10 atoms, 64 k-points, bands at 6 k-points): 65 s on 16 vCPUs (AMD EPYC).", "Together these used 19 vCPU-hours.", "These runs were for 12 cuts of its faces together."]}}